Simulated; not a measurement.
{"formula": "RbTiF5", "space_group": "Imma", "property": "relaxed structure and formation energy", "method": {"name": "r²SCAN", "program": "dft", "known_error": "On oxides and halides in our tests, it missed measured formation enthalpies by 0.07 eV per atom and volumes by 1% on average. Its competing phases and elements may have used any of our builds. Put on one zero, their energies agreed within 0.13 meV per atom in nine of ten, but about one magnetic run in fifty ended in another state."}, "notes": ["The hull is built from a list of measured and predicted phases of these elements, in the same method. Most of those were relaxed by a learned potential and then loosely by DFT, which in a few left the potential's cell as it was.", "In our tests the cohesive energies of 22 transition metals missed by 0.4 eV per atom on average, and a compound carries its elements' errors in proportion.", "A label such as F1 counts that element's sites, in the structure's order.", "The formation energy is relative to bcc Rb, ω-Ti (lower in r²SCAN than its usual form) and F₂ molecules.", "The gap of a halide in r²SCAN is typically 25 to 35% too narrow, by our tests."], "values": {"formation_energy_eV_per_atom": -3.57, "energy_above_hull_meV_per_atom": 29, "cohesive_energy_eV_per_atom": 4.97, "band_gap_eV": 4.62, "gap_is_direct": true, "least_direct_gap_eV": 4.62, "density_g_per_cm3": 3.11, "volume_Å3_per_atom": 17.42, "magnetic_order": "none", "dimensions_of_bonding": 3, "is_polar": false, "nearest_neighbours_Å": {"Ti–F": 1.84, "Rb–F": 2.85}, "neighbours": {"Rb": "9 F (8 at 2.85 to 2.95 and 1 at 3.43 Å) [2 more F at 4.00 Å]", "Ti": "6 F (4 at 1.84 and 2 at 1.96 Å) [TiF₆ octahedron]", "F1": "2 Ti at 1.96 Å (160° apart) and 1 Rb at 3.43 Å", "F2": "1 Ti at 1.84 Å and 2 Rb at 2.90 Å", "F3": "1 Ti at 1.84 Å and 2 Rb at 2.85 and 2.95 Å"}, "shortest_distances_of_other_pairs_Å": {"Ti–Ti": 3.86, "Rb–Rb": 3.88}, "lowest_mixture_of_other_formulas": [{"formula": "RbTi2F9", "space_group": "P-1", "share_of_atoms": 0.571, "formation_energy_eV_per_atom": -3.628, "structure_is_from": "our own calculations"}, {"formula": "Rb2TiF6", "space_group": "P-3m1", "share_of_atoms": 0.429, "formation_energy_eV_per_atom": -3.539, "structure_is_by_analogy": true}], "energy_above_that_mixture_meV_per_atom": 20}, "structure": {"cell": {"a": 7.729, "b": 7.989, "c": 7.901}, "sites": [["Rb", "4e", 0, 0.25, 0.7275], ["Ti", "4c", 0.25, 0.25, 0.25], ["F", "4e", 0, 0.25, 0.2932], ["F", "8g", 0.25, 0.0199, 0.25], ["F", "8i", 0.2144, 0.25, 0.0204]], "relaxed_in": "r²SCAN", "before_relaxation": {"source": "a calculated one from the Alexandria database", "space_group": "Imma", "cell": {"a": 7.893, "b": 8.11, "c": 8.086}, "sites": [["Rb", "4e", 0, 0.25, 0.7442], ["Ti", "4c", 0.25, 0.25, 0.25], ["F", "4e", 0, 0.25, 0.2631], ["F", "8g", 0.25, 0.0208, 0.25], ["F", "8i", 0.2392, 0.25, 0.0204]]}}, "notes_on_the_results": {"notes": ["DFT reaches this structure both by itself and after a learned potential has taken the relaxation's first steps. No distortion of lower symmetry was looked for, except any that an order of spins or orbitals brings, so the crystal may be unstable against one.", "Through its 6 F, Ti shares corners with 2 Ti (Ti–F–Ti 160°). That count leaves out Rb.", "The crystal lies 29 meV per atom above another structure of this formula, one built by analogy with a form of RbCrF₅, in space group Pmc2_1. That structure has a formation energy of −3.599 eV per atom and 16.0 Å³ per atom, and is listed with 28 atoms in its primitive cell. On its own mesh of k-points, that structure's gap is 5.2 eV in r²SCAN.", "No moments survive from a start with parallel spins.", "The band gap is direct, at the zone-boundary point k = (0, 1, 0). The conduction bands are as low at Γ, to within 0.01 eV. Here k is in the reciprocal axes of the conventional cell."]}, "run_times": {"relaxation_and_ground_state": ["The learned potential PET-MAD, first guess at the structure, which DFT may not use (14 atoms): 24 s on 4 vCPUs (AMD EPYC).", "r²SCAN single point, 3 runs (14 atoms): from 11 s (32 k-points, spin-polarised) to 19 s (192 k-points) on 4 vCPUs (Intel Xeon), summing to 41 s.", "r²SCAN relaxation, 2 runs (14 atoms): 10 s (3×3×3 k-mesh, 7 steps) and 13 s (32 k-points, 6 steps) on 4 vCPUs (Intel Xeon).", "r²SCAN single point with band energies, 2 runs (14 atoms, 32 k-points): 8 s (bands at 36 k-points) and 10 s (bands at 51 k-points) on 4 vCPUs.", "Together these used 7.1 vCPU-minutes."]}}